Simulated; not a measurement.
{"formula": "Cs2VW3O12", "space_group": "R-3m", "property": "orbital make-up of the electronic states", "method": {"name": "r²SCAN+U (U = 1 eV on V and 3 eV on W), with Löwdin's projections of the states", "program": "our DFT code", "known_error": "In our tests on eleven compounds of Cr to Ni, VASP's U, which acts on other orbitals than our DFT code's, gave the d states 1 to 9 points more of the valence edge, in one made the lowest empty state another band's, and moved the d states' centre up by up to 0.4 eV and the anion's p down by up to 0.6 in the five where those were compared, while another choice of orbitals often changes a share by 10 to 60% of itself."}, "notes": ["Our DFT code projects the states on free atoms' orbitals, made orthogonal by Löwdin's method, and our own script averages over energy, so counts and shares are approximate.", "A shell's centre is the mean energy of the middle 80% of its filled states, over all its element's atoms, and its marks are the means around their 10% and 90% points. Its count includes its share of the bonds, so a formally empty shell has one too.", "What a shell has below the lowest energy that is counted, as in the 2s bands of N, O and F, is left out, so its count can be short.", "Energies are from the valence-band top, and states are counted down to −12 eV, or −17 for Cs 5p. A shell may have gaps between its marks, so its centre is a mean and needn't be a level. Weight in a distant band can pull a mark far out, and the centre too.", "The U lowers the filled states of the shell that it acts on and raises the empty ones, so these figures depend on its size.", "The shares of the highest filled and the lowest empty state are means over any states that are degenerate with them. Those within 0.3 eV can differ, since a flatter band nearby can outweigh that state.", "The rest of the states lies in shells that aren't named, such as most elements' outer s, or in no orbital, as between the atoms. Most metals' empty p shells aren't projected on, so their neighbours' counts and shares take in part of that weight.", "The empty d shell of Cs isn't projected on, so the other atoms' shares take in part of that weight.", "These states are calculated without spin–orbit coupling, which would split Cs 5p and W 5d.", "The remaining notes are on the crystal's structure and ground state.", "r²SCAN+U can choose the wrong magnetic order, or give one to a crystal that really has none.", "A U can give moments to a compound with one d electron that really has none, as it does the metal SrVO₃, and VO₂, whose ions really pair."], "caution": "The crystal's structure or ground state is in some doubt; see the notes after the results.", "values": {"filled_shells": {"Cs 5p": {"electrons_per_atom": 6.0, "centre_eV": -7.94, "lower_mark_eV": -8.2, "upper_mark_eV": -7.0}, "V 3d": {"electrons_per_atom": 2.9, "centre_eV": -3.82, "lower_mark_eV": -6.7, "upper_mark_eV": -0.2}, "W 5d": {"electrons_per_atom": 3.0, "centre_eV": -5.86, "lower_mark_eV": -7.9, "upper_mark_eV": -3.5}, "O 2p": {"electrons_per_atom": 4.9, "centre_eV": -4.09, "lower_mark_eV": -6.9, "upper_mark_eV": -2.1}}, "shares_within_0.3_eV_of_the_valence_band_top_percent": {"V 3d": 59, "O 2p": 33, "W 5d": 5, "the rest": 3}, "shares_within_0.3_eV_of_the_conduction_band_bottom_percent": {"V 3d": 65, "O 2p": 19, "W 5d": 14, "the rest": 2}, "shares_of_the_highest_filled_state_percent": {"V 3d": 65, "O 2p": 33, "the rest": 3}, "shares_of_the_lowest_empty_state_percent": {"V 3d": 58, "W 5d": 25, "O 2p": 14, "the rest": 3}, "other_spins_edge_below_the_valence_band_top_eV": 1.77, "other_spins_edge_above_the_conduction_band_bottom_eV": 0.32, "top_and_bottom_have_opposite_spins": false}, "structure": {"cell": {"a": 7.274, "c": 17.556}, "sites": [["Cs", "6c", 0, 0, 0.3705], ["V", "3a", 0, 0, 0], ["W", "9d", 0.5, 0, 0.5], ["O", "18h", 0.122, 0.878, 0.9349], ["O", "18h", 0.1234, 0.8766, 0.1894]], "relaxed_in": "r²SCAN+U (U = 1 eV on V and 3 eV on W)", "starting_structure": "a calculated one from the Alexandria database"}, "ground_state": {"method": "r²SCAN+U", "program": "our DFT code", "energy_above_hull_meV_per_atom": 9, "magnetic_order": "ferromagnetic", "kind_of_order_is_decided_in_this_method": false}, "notes_on_the_results": {"notes": ["The highest energy at which Cs 5p holds most of the states is −7.63 eV, with no empty range between that and the next filled states.", "The remaining notes are on the crystal's structure and ground state.", "The magnetic order is undecided, since the lowest states are too close to rank with confidence. The spins lie 7.2 Å or more apart and hardly couple, so they would be paramagnetic at all but the lowest temperatures.", "The gap depends on the order: in r²SCAN+U and on the same k-points, another state, with opposed spins and no net moment, has a gap that is 0.12 eV wider.", "The electrons with a U may settle in several states, and this is the lowest that a search found in this cell."]}, "run_times": {"this_property": ["Our DFT code, r²SCAN+U single point with density of states (18 atoms, 5×5×5 k-mesh, 10×10×10 k-mesh for the density of states, spin-polarised): 3.5 min on 16 vCPUs (Intel Xeon)."]}}